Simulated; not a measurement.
{"material": "amorphous SiO₂/largely crystalline HfO₂ with an oxide layer of 75% Pb and 25% Ce", "family": "dipole layers between amorphous silica and largely crystalline hafnia", "design": {"dopant": "Pb", "codopant": "Ce", "share": 25}, "added_cations_1e14_per_cm2": {"Ce": 1.81, "Pb": 5.44}, "method": "Learned potentials made this structure. NEP89 quenched the two films, and PET-MAD relaxed them, and then, with every mass set to 25 u, melted the middle of the stack at 5000 K, held it at 3200 K for 4.5 ps, cooled it to 1400 K in 9 ps and then to 100 K, and relaxed it. r²SCAN at 500 eV (PAW, Γ point, dipole correction) then relaxed it for up to 12 steps, towards 0.12 eV/Å. Atoms tagged 0 stayed where the potentials put them, and those tagged 2 moved as one body. The undoped stacks' and crystalline oxides' values were calculated beforehand in the DFT code, with the same PAW files. A threshold shift is the vacuum step of a blank, which is the same stack with a layer of HfO₂, less this stack's.", "check_against_measurements": "This method missed its check: for six elements, differences between mean shifts were 0.32 V off, where 0.25 was allowed and predicting no change gives 0.44. That supports a large change's direction, and not its size. The other quantities are unchecked. No measured shift was compared for Ce. No measured shift was compared for Pb.", "limits": "There is no silicon channel, gate metal or fixed charge, and the layer was put at the interface by hand. The potentials have no explicit long-range electrostatics. PET-MAD's energies favour large dipoles more than r²SCAN's do, so it probably exaggerates differences between layers. The slab's free faces can set its gap. The melt's height is fixed by an assumed volume for each oxide, which the added thickness mostly repeats.", "note": "This is one small glass. Its step scatters from glass to glass by 0.6 to 1.2 V, depending on the layer, so only the mean of many is a prediction. A state's shares are as the DFT code divides it among the atoms, and another division would give other shares.", "zero_of_the_shifts": "The blank only adds HfO₂ to HfO₂, which should shift nothing, yet its vacuum step lies 0.26 ± 0.05 V from that of the stack with no layer, for an unknown cause. So the zero of these shifts is unsure by about that much, and those from the blank were mostly more negative than the measured ones.", "threshold_shift_of_all_cells_V": {"mean": -0.707, "standard_error": 0.065, "cells": 122, "mean_from_the_stack_with_no_layer": -0.448}, "r2SCAN": {"vacuum_step_hafnia_less_silica_eV": -0.971, "slab_gap_eV": 1.431, "highest_filled_state_shares": {"Si": 0.0, "O": 0.95, "Hf": 0.05, "Ce": 0.0, "Pb": 0.0}, "lowest_empty_state_shares": {"Si": 0.0, "O": 0.04, "Hf": 0.0, "Ce": 0.96, "Pb": 0.0}, "threshold_shift_V": -1.334, "largest_force_left_eV_per_angstrom": 0.115, "dopants": {"Ce": {"effective_coordination_number": 4.4, "oxygen_bond_angstrom": 2.206, "share_of_its_oxygens_on_Si": 0.5, "share_of_its_oxygens_on_Hf": 0.5}, "Pb": {"effective_coordination_number": 3.38, "oxygen_bond_angstrom": 2.326, "share_of_its_oxygens_on_Si": 0.75, "share_of_its_oxygens_on_Hf": 0.31}}, "Si_O_Si_bridges": 40, "oxygens_on_one_Si": 16, "O_O_bonds": 0}, "structure_from_the_learned_potentials": {"cell_angstrom": [10.5, 10.5, 30.0], "elements": "Si O Si Si Si O O Si O O Si O O O O O Si O Si O O O O Si O Si Si O O O O Si O O O Si Si Si O O O Si Si Si Si O Si O O O O O O Si O O Si O O O O O O O O O Si O O Si O O Hf Hf O O O O Hf O Hf O O O O O O O Hf O O O O Hf Hf O O O Hf Hf O O Hf Hf O O O Hf O O O O O O O Hf Hf O Hf O O O O O O O O Hf O Hf O Hf Hf O O Hf O Hf O Hf O Hf Hf O Ce O Pb O Pb Pb Ce O Pb O O O Pb O Pb O O O", "tags": "000101000001100001110101011000110100001110110110101011000011010011101011212221211122111211212222122122212211221122212211112211121211211221221111111111111111111111", "positions_angstrom": [[4.517, 4.554, 6.309], [3.075, 4.313, 7.003], [4.161, 9.939, 6.326], [7.348, 6.39, 13.129], [8.043, 7.101, 6.392], [0.951, 8.238, 17.437], [4.951, 3.144, 5.653], [3.866, 0.668, 8.807], [1.1, 3.578, 8.669], [8.564, 9.489, 8.758], [5.426, 1.963, 6.67], [8.838, 9.218, 11.319], [2.212, 8.885, 12.988], [9.339, 2.092, 8.397], [1.422, 2.11, 6.562], [8.844, 5.83, 5.795], [1.598, 0.598, 7.143], [1.44, 9.701, 15.402], [1.297, 9.914, 13.825], [7.313, 0.681, 10.347], [9.036, 8.365, 6.454], [4.138, 8.067, 11.105], [6.899, 2.22, 7.235], [1.526, 1.844, 17.547], [2.257, 0.732, 8.621], [5.584, 7.462, 10.799], [7.793, 9.691, 10.152], [7.51, 6.721, 7.89], [4.508, 1.939, 8.024], [8.569, 0.456, 6.501], [7.226, 2.154, 14.853], [0.278, 4.482, 14.45], [5.689, 4.797, 7.416], [7.803, 0.019, 13.395], [2.621, 10.382, 6.107], [6.006, 6.187, 8.188], [9.541, 4.578, 6.511], [8.461, 1.982, 7.016], [1.369, 5.598, 14.864], [5.681, 6.18, 9.768], [10.428, 4.618, 12.867], [9.264, 9.726, 7.29], [2.249, 2.168, 14.628], [7.413, 1.638, 13.329], [1.624, 3.633, 7.116], [10.235, 9.687, 13.483], [8.772, 9.275, 12.923], [5.227, 0.574, 5.855], [6.094, 6.925, 12.257], [0.638, 4.596, 6.252], [9.481, 4.548, 15.414], [5.017, 7.252, 7.468], [1.97, 0.901, 13.589], [2.17, 8.823, 16.519], [9.304, 4.631, 8.145], [4.519, 5.859, 5.318], [5.155, 7.275, 5.841], [0.322, 10.137, 7.335], [2.334, 1.654, 16.168], [3.403, 9.591, 17.288], [6.736, 7.377, 5.457], [6.804, 5.699, 14.489], [4.384, 8.617, 5.42], [4.37, 9.854, 7.966], [6.554, 8.63, 10.237], [9.632, 3.693, 10.564], [9.143, 4.026, 12.077], [8.979, 3.137, 5.994], [8.582, 2.607, 12.655], [10.008, 3.449, 9.03], [0.842, 2.974, 14.585], [1.967, 4.824, 19.143], [3.793, 2.942, 23.162], [2.101, 6.466, 20.551], [9.036, 1.532, 22.676], [3.795, 1.57, 24.636], [2.046, 4.06, 22.859], [3.928, 0.083, 20.77], [0.294, 2.946, 23.157], [7.27, 2.704, 21.01], [5.532, 1.314, 20.562], [8.918, 2.675, 19.048], [5.542, 1.532, 22.676], [3.791, 6.83, 24.607], [5.575, 2.648, 19.073], [0.352, 7.918, 20.754], [7.215, 0.136, 20.901], [2.048, 9.317, 22.848], [5.54, 6.482, 20.545], [7.228, 4.012, 17.087], [7.294, 4.391, 24.68], [9.071, 5.212, 18.887], [3.79, 4.388, 24.682], [0.297, 8.2, 23.128], [5.542, 5.538, 24.246], [9.042, 4.057, 22.865], [0.341, 2.641, 20.935], [3.799, 9.626, 24.666], [9.046, 0.276, 24.253], [0.069, 9.376, 19.021], [5.541, 4.058, 22.87], [0.296, 4.391, 24.674], [7.296, 8.197, 23.132], [3.908, 3.877, 19.307], [0.293, 6.83, 24.6], [5.539, 6.785, 22.654], [3.784, 2.632, 21.007], [9.089, 6.61, 20.493], [5.551, 9.315, 22.851], [2.046, 6.79, 22.65], [0.253, 5.422, 20.827], [0.56, 0.61, 17.857], [7.291, 1.572, 24.637], [0.298, 9.628, 24.666], [0.296, 1.571, 24.627], [8.94, 1.283, 20.537], [3.798, 8.198, 23.129], [7.291, 6.831, 24.608], [7.225, 3.979, 19.255], [3.807, 7.877, 21.031], [5.517, 5.132, 19.015], [3.728, 4.463, 17.122], [9.038, 6.787, 22.65], [7.3, 9.627, 24.671], [7.334, 5.435, 20.718], [3.809, 5.312, 20.818], [8.754, 10.46, 18.908], [2.045, 5.538, 24.238], [7.324, 7.922, 21.057], [7.291, 2.944, 23.163], [0.12, 0.17, 20.715], [7.263, 9.177, 19.487], [9.043, 5.538, 24.24], [5.996, 1.876, 12.612], [5.672, 7.876, 19.057], [5.549, 0.276, 24.255], [2.049, 1.534, 22.674], [0.082, 3.943, 19.416], [9.046, 9.315, 22.848], [2.049, 0.276, 24.252], [2.943, 7.553, 15.778], [2.056, 0.997, 20.619], [3.892, 9.057, 19.311], [3.552, 3.032, 14.279], [5.413, 3.469, 15.499], [5.612, 10.376, 18.828], [8.104, 6.027, 16.412], [5.028, 1.856, 16.49], [6.074, 2.423, 10.464], [2.948, 6.849, 13.494], [2.198, 5.822, 17.074], [2.513, 2.072, 18.864], [4.295, 10.049, 12.202], [8.06, 5.242, 12.174], [2.88, 7.18, 18.781], [2.021, 9.733, 19.567], [5.466, 10.28, 16.536], [0.691, 3.278, 17.505], [8.966, 2.432, 16.469], [8.898, 7.974, 18.975], [4.301, 0.804, 10.337], [8.279, 7.768, 13.447]]}, "structure_after_r2SCAN": {"cell_angstrom": [10.5, 10.5, 30.0], "elements": "Si O Si Si Si O O Si O O Si O O O O O Si O Si O O O O Si O Si Si O O O O Si O O O Si Si Si O O O Si Si Si Si O Si O O O O O O Si O O Si O O O O O O O O O Si O O Si O O Hf Hf O O O O Hf O Hf O O O O O O O Hf O O O O Hf Hf O O O Hf Hf O O Hf Hf O O O Hf O O O O O O O Hf Hf O Hf O O O O O O O O Hf O Hf O Hf Hf O O Hf O Hf O Hf O Hf Hf O Ce O Pb O Pb Pb Ce O Pb O O O Pb O Pb O O O", "tags": "000101000001100001110101011000110100001110110110101011000011010011101011212221211122111211212222122122212211221122212211112211121211211221221111111111111111111111", "positions_angstrom": [[4.517, 4.554, 6.309], [3.075, 4.313, 7.003], [4.161, 9.939, 6.326], [7.62, 6.301, 13.209], [8.043, 7.101, 6.392], [1.385, 7.861, 17.448], [4.951, 3.144, 5.653], [3.866, 0.668, 8.807], [1.1, 3.578, 8.669], [8.564, 9.489, 8.758], [5.426, 1.963, 6.67], [9.073, 9.196, 11.306], [2.433, 8.629, 12.975], [9.339, 2.092, 8.397], [1.422, 2.11, 6.562], [8.844, 5.83, 5.795], [1.598, 0.598, 7.143], [1.76, 9.368, 15.418], [1.576, 9.663, 13.855], [7.366, 0.582, 10.451], [9.036, 8.365, 6.454], [4.327, 7.871, 11.239], [6.899, 2.22, 7.235], [1.901, 1.481, 17.58], [2.257, 0.732, 8.621], [5.782, 7.313, 10.898], [7.922, 9.623, 10.22], [7.51, 6.721, 7.89], [4.508, 1.939, 8.024], [8.569, 0.456, 6.501], [7.531, 2.011, 14.884], [0.6, 4.178, 14.503], [5.689, 4.797, 7.416], [8.052, -0.089, 13.401], [2.621, 10.382, 6.107], [6.006, 6.187, 8.188], [9.541, 4.578, 6.511], [8.461, 1.982, 7.016], [1.702, 5.267, 14.947], [5.778, 6.112, 9.78], [10.719, 4.352, 12.923], [9.264, 9.726, 7.29], [2.579, 1.892, 14.675], [7.634, 1.514, 13.349], [1.624, 3.633, 7.116], [10.5, 9.56, 13.508], [9.032, 9.191, 12.918], [5.227, 0.574, 5.855], [6.327, 6.72, 12.319], [0.638, 4.596, 6.252], [9.798, 4.231, 15.459], [5.017, 7.252, 7.468], [2.323, 0.62, 13.63], [2.556, 8.501, 16.506], [9.304, 4.631, 8.145], [4.519, 5.859, 5.318], [5.155, 7.275, 5.841], [0.322, 10.137, 7.335], [2.691, 1.317, 16.185], [3.794, 9.245, 17.29], [6.736, 7.377, 5.457], [7.134, 5.635, 14.594], [4.384, 8.617, 5.42], [4.37, 9.854, 7.966], [6.732, 8.516, 10.385], [9.728, 3.659, 10.578], [9.374, 3.907, 12.139], [8.979, 3.137, 5.994], [8.768, 2.487, 12.641], [10.008, 3.449, 9.03], [1.151, 2.659, 14.609], [2.36, 4.491, 19.145], [4.222, 2.562, 23.198], [2.504, 6.098, 20.598], [9.466, 1.151, 22.713], [4.225, 1.19, 24.673], [2.475, 3.68, 22.896], [4.355, -0.286, 20.793], [0.724, 2.565, 23.194], [7.685, 2.33, 21.045], [5.95, 0.95, 20.596], [9.326, 2.317, 19.09], [5.971, 1.151, 22.712], [4.22, 6.45, 24.644], [5.977, 2.294, 19.111], [0.794, 7.537, 20.776], [7.628, -0.239, 20.937], [2.478, 8.936, 22.884], [5.95, 6.127, 20.586], [7.592, 3.699, 17.148], [7.723, 4.01, 24.717], [9.501, 4.852, 18.932], [4.22, 4.008, 24.718], [0.726, 7.82, 23.164], [5.971, 5.158, 24.282], [9.471, 3.677, 22.902], [0.772, 2.261, 20.963], [4.229, 9.246, 24.702], [9.476, -0.105, 24.29], [0.488, 9.018, 19.057], [5.971, 3.678, 22.906], [0.725, 4.01, 24.711], [7.726, 7.816, 23.169], [4.303, 3.528, 19.358], [0.722, 6.45, 24.636], [5.968, 6.405, 22.69], [4.189, 2.254, 21.033], [9.513, 6.237, 20.534], [5.98, 8.934, 22.887], [2.475, 6.41, 22.686], [0.676, 5.036, 20.883], [0.972, 0.218, 17.878], [7.72, 1.192, 24.674], [0.727, 9.247, 24.702], [0.725, 1.191, 24.664], [9.357, 0.91, 20.575], [4.227, 7.817, 23.166], [7.72, 6.45, 24.645], [7.629, 3.622, 19.322], [4.224, 7.511, 21.048], [5.92, 4.774, 19.076], [4.146, 4.13, 17.172], [9.467, 6.406, 22.687], [7.73, 9.247, 24.708], [7.755, 5.07, 20.761], [4.206, 4.945, 20.862], [9.17, 10.105, 18.948], [2.474, 5.158, 24.275], [7.748, 7.551, 21.086], [7.72, 2.564, 23.199], [0.539, -0.208, 20.745], [7.686, 8.813, 19.527], [9.473, 5.158, 24.277], [6.186, 1.759, 12.7], [6.087, 7.514, 19.094], [5.978, -0.104, 24.291], [2.479, 1.153, 22.711], [0.5, 3.572, 19.459], [9.475, 8.935, 22.885], [2.478, -0.104, 24.288], [3.321, 7.245, 15.738], [2.479, 0.634, 20.658], [4.309, 8.709, 19.335], [3.855, 2.801, 14.355], [5.727, 3.189, 15.603], [6.035, 10.018, 18.843], [8.463, 5.719, 16.506], [5.38, 1.489, 16.487], [6.146, 2.332, 10.554], [3.208, 6.604, 13.412], [2.618, 5.549, 17.102], [2.893, 1.723, 18.888], [4.473, 9.936, 12.195], [8.375, 5.174, 12.282], [3.308, 6.82, 18.8], [2.442, 9.374, 19.593], [5.87, 9.936, 16.554], [1.047, 2.896, 17.533], [9.306, 2.133, 16.518], [9.33, 7.609, 19.02], [4.328, 0.745, 10.337], [8.518, 7.701, 13.432]]}, "run_times": ["melt and quench of 2 cells with the learned potential PET-MAD, 64 runs (162 atoms): 2,190 to 7,304 s each on 4 vCPUs (AMD EPYC, Intel Xeon).", "r²SCAN relaxation, 128 runs (162 atoms): 320 to 14,587 s each on 16 vCPUs (AMD EPYC, Intel Xeon).", "HSE06 single point, 3 runs (162 atoms): 591 to 923 s each on 16 vCPUs (AMD EPYC)."]}